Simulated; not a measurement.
{"material": "Hf0.5Zr0.5O2 with Ba on 3.12% of the cation sites and compensating vacancies on 1.56% of the O sites, as a (001) film at -1% biaxial strain", "series": ["Hf0.5Zr0.5O2 with 1 X on cation sites and 1 anion vacancy, in a cell of 32 formula units, as a (001) film at -1% strain: the element X changes", "Hf0.5Zr0.5O2 with 1 Ba on cation sites and 1 anion vacancy, in a cell of 32 formula units, as a (001) film: the strain changes", "Fluorite oxides with 1 Ba on cation sites and 1 anion vacancy, in a cell of 32 formula units, as a (001) film at -1% strain: the host changes"], "method": "Plane-wave PAW DFT in our DFT code, with static nuclei, in a neutral periodic cell of 32 formula units, Zr16Hf15BaO63. Structures were searched with the learned potential PET-MAD, which also proposed the steps, and relaxed on r²SCAN+rVV10's forces at the k-point (¼, ¼, ¼). Values in r²SCAN, PBEsol and LDA are each relaxed again in that functional, on its own lattice, and HSE06's are single points on the r²SCAN+rVV10 structures. Energies, gaps and charges are taken on four k-points that include Γ, after a search for lower electronic states, which also tries spin in the main method, and in the others if the gap is narrow. A gap is between the last filled and the first empty level there, a defect's included. The smooth cutoff is centred at 570 eV, or 510 eV in HSE06. The film is a bulk cell with no surfaces, whose plane is held at this strain from the same composition's stress-free polar phase (positive is tensile). It can stretch and shear out of that plane. The polar phase's long axis is a, its polar and spacer layers alternate along b, and its polar axis is c. Space groups are those of the pure oxides. The starting state was tested for a plateau by relaxing its atoms further, towards 0.001 eV/Å, and then its cell if they moved, and any fall of over 0.5 meV per formula unit was kept. The reversed states and any minimum on a route weren't tested so. The cations are in one fixed quasi-random arrangement. Coordinations are Hoppe's effective ones, with their weighted bond lengths. The dopants' and vacancies' sites aren't searched again in the reversed state, so it can differ in energy. Uniform reversal is a climbing elastic band on which the rows of anions along c are held in step, as is the ions' net shift along a and b. The atoms are otherwise free. A barrier is its top over the starting state. That top wasn't tested for a second unstable direction, so a lower way may lie beside it. The polarisation is half the charge that a reversal moves along c, by Berry phases. Those phases, and the images' and the reversed state's energies, are at (¼, ¼, ¼). The steepest slope is the field along c at which the band's own path would run downhill throughout. Nothing is relaxed in a field, so it only estimates the intrinsic coercive field. Real films switch by nuclei and moving walls, at lower fields. The free path holds no atoms, and its barrier depends on the cell's size. It was searched with PET-MAD, on which its way between the saddles rests. The other methods have only the saddle that is highest in the main one.", "known_errors": ["The checks against measurements give mean differences, for r²SCAN+rVV10 unless another method is named. Our marks were set beforehand. A value's is in brackets, and changes between compositions or stresses have to be within 50% of their size, with 80% going the right way.", "The polarisation by the tetragonal route, against spontaneous ones inferred from Y-doped HfO2 films: 12% off on 3 values (mark 20%). This met our marks.", "That polarisation, against √3 times the remanent one of (111) HfO2 films with Ce, Y or Zr: 2.1 times as large on 5 values (mark 20%); the changes are 46% off; 2 of 2 go the right way. This missed our marks. A remanent value counts only the part of a film that is polar and switches.", "The steepest slope of a uniform reversal's energy against its polarisation, on the route where it's least, against the coercive fields along c of (111) HfO2 films with Ce, Y or Zr: 7.7 times as large on 5 values (mark 50%). This missed our marks. Films switch by nuclei and moving walls.", "Barriers have no measured values. Other dopants weren't checked, nor the effects of vacancies or strain.", "VASP's r²SCAN+rVV10 differs by 4% on 22 barriers (of 74 meV per formula unit on average).", "In undoped crystals, on 24 barriers (of 106 meV per formula unit on average), the differences from the RPA are 5% for r²SCAN+rVV10, 7% for r²SCAN, 5% for PBEsol, 9% for LDA and 12% for HSE06.", "The free path is searched twice, the second time harder, and the lower sound one is kept. ", "Our DFT code warns that the Berry phases' mesh is coarse, but 2×2×4 k-points changed 15 polarisations by 0.3% at most.", "Another quasi-random arrangement of the dopants changed 48 uniform barriers by 11% on average, and 37 meV per formula unit at most."], "doubts": ["Some of these results are doubtful; see the notes after them."], "starting_state": {"r²SCAN+rVV10": {"a_b_c_A": [5.219, 4.992, 5.123], "angles_deg": [90.0, 90.3, 90.0], "volume_per_cation_site_A3": 33.37, "by_element": {"Ba": {"coordination": 7.0, "bond_A": 2.588, "bader_charge_e": 1.52}, "Hf": {"coordination": 6.7, "bond_A": 2.122, "bader_charge_e": 2.72}, "Zr": {"coordination": 6.6, "bond_A": 2.136, "bader_charge_e": 2.68}, "O": {"coordination": 3.3, "bond_A": 2.129, "bader_charge_e": -1.35}}, "mean_anion_shifts_from_fluorite_A": {"tetragonal_along_a": 0.346, "polar_along_c": 0.299, "antipolar_along_c": 0.296}, "mean_stress_in_the_plane_GPa": -4.5}, "gap_eV": {"r²SCAN+rVV10": 4.37, "HSE06": 5.46}}, "uniform_reversal": {"by the tetragonal structure": {"motion": "The threefold oxygens go back through their fluorite sites, and the same layers end polar.", "barrier_meV_per_formula_unit": {"r²SCAN+rVV10": 66.9, "r²SCAN": 65.6, "PBEsol": 61.6, "HSE06": 60.5}, "polarisation_uC_per_cm2": {"r²SCAN+rVV10": 49.6, "r²SCAN": 48.4, "PBEsol": 50.6}, "steepest_slope_as_a_field_there_and_back_MV_per_cm": {"r²SCAN+rVV10": [13.2, 4.2], "r²SCAN": [12.8, 4.7], "PBEsol": [12.3, 4.7]}, "reversed_state's_energy_meV_per_formula_unit": {"r²SCAN+rVV10": 55.4, "r²SCAN": 52.3, "PBEsol": 48.3}, "r²SCAN+rVV10": {"tetragonal_minimum": "yes", "anions'_mean_travel_against_the_cations_A": 0.523, "effective_charge_of_an_anion_over_that_travel_e": -2.01, "images": {"charge_switched_uC_per_cm2": [0.0, 6.9, 14.5, 23.9, 36.1, 44.8, 54.3, 63.4, 71.8, 79.2, 86.8, 93.3, 99.2], "energy_meV_per_formula_unit": [0.0, 8.5, 28.3, 49.6, 58.6, 55.3, 51.4, 56.2, 63.7, 66.7, 63.8, 58.3, 55.4], "largest_force_left_eV_per_A": 0.04}}, "top": {"r²SCAN+rVV10": {"a_b_c_A": [5.219, 4.992, 5.138], "angles_deg": [91.4, 90.4, 90.0], "volume_per_cation_site_A3": 33.46, "by_element": {"Ba": {"coordination": 6.9, "bond_A": 2.535, "bader_charge_e": 1.52}, "Hf": {"coordination": 6.4, "bond_A": 2.114, "bader_charge_e": 2.73}, "Zr": {"coordination": 6.5, "bond_A": 2.135, "bader_charge_e": 2.69}, "O": {"coordination": 3.2, "bond_A": 2.128, "bader_charge_e": -1.36}}, "mean_anion_shifts_from_fluorite_A": {"tetragonal_along_a": 0.292, "polar_along_c": -0.115, "antipolar_along_c": -0.098}, "mean_stress_in_the_plane_GPa": -5.3}, "gap_eV": {"r²SCAN+rVV10": 4.32, "HSE06": 5.44}}}, "with the layers changing roles": {"motion": "The spacer layers turn polar as the polar ones turn into spacers. Halfway is the Pbcn structure, or the tetragonal one where the antipolar shift vanishes.", "barrier_meV_per_formula_unit": {"r²SCAN+rVV10": 74.2, "r²SCAN": 70.9, "PBEsol": 68.0, "LDA": 67.9, "HSE06": 67.3}, "polarisation_uC_per_cm2": {"r²SCAN+rVV10": 52.2, "r²SCAN": 50.4, "PBEsol": 52.5, "LDA": 54.4}, "steepest_slope_as_a_field_there_and_back_MV_per_cm": {"r²SCAN+rVV10": [13.2, 10.8], "r²SCAN": [12.6, 10.4], "PBEsol": [12.5, 10.2], "LDA": [12.1, 9.9]}, "reversed_state's_energy_meV_per_formula_unit": {"r²SCAN+rVV10": 33.7, "r²SCAN": 30.7, "PBEsol": 30.8, "LDA": 34.0}, "antipolar_shift_near_halfway_A": {"r²SCAN+rVV10": 0.03, "r²SCAN": 0.04, "PBEsol": 0.04, "LDA": 0.04}, "r²SCAN+rVV10": {"anions'_mean_travel_against_the_cations_A": 0.553, "effective_charge_of_an_anion_over_that_travel_e": -2.0, "images": {"charge_switched_uC_per_cm2": [0.0, 8.9, 18.6, 28.3, 41.1, 49.6, 52.1, 55.1, 62.4, 74.5, 86.9, 96.3, 104.5], "energy_meV_per_formula_unit": [0.0, 12.3, 38.0, 57.3, 64.9, 64.3, 64.2, 64.7, 68.4, 74.1, 63.6, 43.3, 33.7], "largest_force_left_eV_per_A": 0.03}}, "top": {"r²SCAN+rVV10": {"a_b_c_A": [5.219, 4.992, 5.136], "angles_deg": [90.4, 89.3, 90.0], "volume_per_cation_site_A3": 33.45, "by_element": {"Ba": {"coordination": 7.0, "bond_A": 2.545, "bader_charge_e": 1.53}, "Hf": {"coordination": 6.4, "bond_A": 2.116, "bader_charge_e": 2.73}, "Zr": {"coordination": 6.3, "bond_A": 2.129, "bader_charge_e": 2.69}, "O": {"coordination": 3.2, "bond_A": 2.124, "bader_charge_e": -1.36}}, "mean_anion_shifts_from_fluorite_A": {"tetragonal_along_a": 0.289, "polar_along_c": -0.087, "antipolar_along_c": 0.109}, "mean_stress_in_the_plane_GPa": -5.8}, "gap_eV": {"r²SCAN+rVV10": 4.33, "HSE06": 5.45}}}, "across the cation planes": {"motion": "The threefold oxygens go on through a plane of cations, by the Pbcm structure. That moves charge the opposite way to the other two routes.", "barrier_meV_per_formula_unit": {"r²SCAN+rVV10": 139.0, "r²SCAN": 149.2, "PBEsol": 139.3, "LDA": 136.7, "HSE06": 163.2}, "polarisation_uC_per_cm2": {"r²SCAN+rVV10": 62.9, "r²SCAN": 64.2, "PBEsol": 63.2, "LDA": 63.4}, "steepest_slope_as_a_field_there_and_back_MV_per_cm": {"r²SCAN+rVV10": [17.4, 18.4], "r²SCAN": [17.6, 19.2], "PBEsol": [17.8, 19.5], "LDA": [19.0, 21.3]}, "reversed_state's_energy_meV_per_formula_unit": {"r²SCAN+rVV10": 0.7, "r²SCAN": 0.7, "PBEsol": 0.5, "LDA": 0.4}, "r²SCAN+rVV10": {"anions'_mean_travel_against_the_cations_A": 0.662, "effective_charge_of_an_anion_over_that_travel_e": -2.01, "images": {"charge_switched_uC_per_cm2": [0.0, 7.4, 16.9, 29.6, 44.2, 63.7, 81.5, 96.7, 109.3, 118.7, 125.9], "energy_meV_per_formula_unit": [0.0, 8.4, 33.9, 79.1, 121.4, 138.9, 125.9, 84.5, 36.7, 8.6, 0.7], "largest_force_left_eV_per_A": 0.07}}, "top": {"r²SCAN+rVV10": {"a_b_c_A": [5.219, 4.992, 5.06], "angles_deg": [89.5, 90.0, 90.0], "volume_per_cation_site_A3": 32.96, "by_element": {"Ba": {"coordination": 7.3, "bond_A": 2.618, "bader_charge_e": 1.52}, "Hf": {"coordination": 6.2, "bond_A": 2.114, "bader_charge_e": 2.71}, "Zr": {"coordination": 6.2, "bond_A": 2.125, "bader_charge_e": 2.67}, "O": {"coordination": 3.1, "bond_A": 2.111, "bader_charge_e": -1.35}}, "mean_anion_shifts_from_fluorite_A": {"tetragonal_along_a": 0.37, "polar_along_c": 0.626, "antipolar_along_c": 0.626}, "mean_stress_in_the_plane_GPa": -2.0}, "gap_eV": {"r²SCAN+rVV10": 4.1, "HSE06": 5.17}}}}, "easiest_uniform_route": {"r²SCAN+rVV10": "by the tetragonal structure", "r²SCAN": "by the tetragonal structure", "PBEsol": "by the tetragonal structure", "HSE06": "by the tetragonal structure"}, "lowest_free_path_found": {"search": "PET-MAD relaxed 14 paths, towards 3 reversed states. The one that was kept, by its r²SCAN+rVV10 top, began as the route across the cation planes, taken by single rows of oxygen. It has 7 high summits in PET-MAD, of which r²SCAN+rVV10 refined 2.", "barrier_meV_per_formula_unit": {"r²SCAN+rVV10": 32.6, "r²SCAN": 33.1, "PBEsol": 30.9, "LDA": 33.0, "HSE06": 35.0}, "PET-MAD": {"deepest_well_on_the_way_under_both_polar_states_meV_per_formula_unit": 28}, "r²SCAN+rVV10": {"barrier_eV_per_cell": 1.04, "barrier_over_the_lowest_uniform_one": 0.49, "rows_of_oxygen_at_the_top": {"under a fifth of the way": 7, "on their way": 1, "over four fifths of the way": 0}}, "top": {"r²SCAN+rVV10": {"a_b_c_A": [5.219, 4.992, 5.132], "angles_deg": [88.8, 90.2, 90.0], "volume_per_cation_site_A3": 33.42, "by_element": {"Ba": {"coordination": 7.0, "bond_A": 2.593, "bader_charge_e": 1.53}, "Hf": {"coordination": 6.6, "bond_A": 2.119, "bader_charge_e": 2.72}, "Zr": {"coordination": 6.6, "bond_A": 2.134, "bader_charge_e": 2.68}, "O": {"coordination": 3.3, "bond_A": 2.125, "bader_charge_e": -1.35}}, "mean_anion_shifts_from_fluorite_A": {"tetragonal_along_a": 0.343, "polar_along_c": 0.373, "antipolar_along_c": 0.377}, "mean_stress_in_the_plane_GPa": -3.8}, "gap_eV": {"r²SCAN+rVV10": 4.37, "HSE06": 5.45}}}, "changes": {"from": "Hf0.5Zr0.5O2 with Ba on 3.12% of the cation sites and compensating vacancies on 1.56% of the O sites, as a (001) film at 0% biaxial strain", "the barrier to uniform reversal by the tetragonal structure, in meV per formula unit": {"r²SCAN+rVV10": -2.2, "r²SCAN": -0.2, "PBEsol": -2.5, "HSE06": -1.0, "methods_agree_on_the_sign": "too close to tell among these, but there is no value in LDA"}, "the barrier to uniform reversal with the layers changing roles, in meV per formula unit": {"r²SCAN+rVV10": 6.7, "LDA": 3.1, "HSE06": 8.6, "methods_agree_on_the_sign": "yes among these, but there is no value in r²SCAN and PBEsol", "note": "The other case's record lists a doubt on this."}, "the barrier to uniform reversal across the cation planes, in meV per formula unit": {"r²SCAN+rVV10": -6.6, "r²SCAN": -7.6, "PBEsol": -7.7, "LDA": -7.5, "HSE06": -11.0, "methods_agree_on_the_sign": "yes"}, "the barrier on the lowest free path found, in meV per formula unit": {"r²SCAN+rVV10": 3.2, "r²SCAN": 7.1, "PBEsol": 8.5, "LDA": 4.6, "HSE06": 9.3, "methods_agree_on_the_sign": "yes", "note": "The other case's record lists a doubt on this."}, "the polarisation that reverses by the tetragonal structure, in μC/cm²": {"r²SCAN+rVV10": 2.6, "r²SCAN": 3.0, "PBEsol": 2.7, "methods_agree_on_the_sign": "yes among these, but there is no value in LDA"}, "the polarisation that reverses across the cation planes, in μC/cm²": {"r²SCAN+rVV10": -1.1, "r²SCAN": -1.2, "PBEsol": -0.9, "LDA": -0.4, "methods_agree_on_the_sign": "yes"}}, "r²SCAN+rVV10_structure_at_the_top_by_the_tetragonal_structure": {"cell_A": [[10.439, 0.0, 0.0], [0.0, 9.984, 0.0], [-0.075, -0.247, 10.273]], "fractional_positions": {"Ba": "0.9803 0.9788 0.0038", "Hf": "0.0039 0.0060 0.5284; 0.0104 0.2511 0.7741; 0.9926 0.4949 0.5175; 0.0019 0.7502 0.2858; 0.2419 0.2493 0.5246; 0.2404 0.7488 0.5302; 0.5028 0.2460 0.2791; 0.5107 0.2544 0.7774; 0.4902 0.5098 0.0338; 0.4939 0.5072 0.5286; 0.5123 0.7450 0.2858; 0.7454 0.0191 0.7648; 0.7344 0.2429 0.0294; 0.7438 0.2495 0.5218; 0.7363 0.7422 0.0417", "Zr": "0.0067 0.2382 0.2678; 0.9913 0.5080 0.0300; 0.0205 0.7329 0.7653; 0.2498 0.9977 0.2691; 0.2629 0.0087 0.7755; 0.2380 0.2448 0.0260; 0.2569 0.5078 0.2803; 0.2663 0.5076 0.7839; 0.2387 0.7420 0.0346; 0.4915 0.0089 0.0280; 0.4902 0.0061 0.5229; 0.5190 0.7481 0.7779; 0.7499 0.0073 0.2795; 0.7560 0.4996 0.2775; 0.7623 0.5067 0.7778; 0.7555 0.7561 0.5332", "O": "0.1434 0.1210 0.1499; 0.1024 0.1180 0.3953; 0.1507 0.1137 0.6381; 0.1188 0.1253 0.8796; 0.0766 0.3535 0.1184; 0.1605 0.3661 0.3780; 0.0832 0.3540 0.6198; 0.1701 0.3640 0.8725; 0.1380 0.6081 0.1532; 0.1043 0.6224 0.4059; 0.1492 0.6157 0.6540; 0.1144 0.6166 0.9045; 0.1094 0.8535 0.1609; 0.1577 0.8719 0.3974; 0.0966 0.8616 0.6346; 0.1680 0.8581 0.8756; 0.3891 0.1443 0.1481; 0.3534 0.1396 0.3971; 0.3965 0.1437 0.6478; 0.3618 0.1435 0.8986; 0.3304 0.4035 0.1206; 0.4138 0.3979 0.3761; 0.3356 0.3995 0.6233; 0.4223 0.4029 0.8755; 0.3903 0.6461 0.1517; 0.3569 0.6440 0.3992; 0.4022 0.6441 0.6487; 0.3654 0.6460 0.9010; 0.3344 0.9059 0.1043; 0.4120 0.8993 0.3619; 0.3442 0.8967 0.6159; 0.4315 0.9052 0.8606; 0.6337 0.1123 0.1487; 0.6029 0.1201 0.3970; 0.6416 0.1319 0.6434; 0.6045 0.1235 0.8956; 0.5801 0.3586 0.1298; 0.6600 0.3605 0.3808; 0.5898 0.3756 0.6360; 0.6702 0.3663 0.8803; 0.6361 0.6131 0.1591; 0.6077 0.6187 0.4086; 0.6545 0.6314 0.6575; 0.6129 0.6246 0.9097; 0.5831 0.8569 0.1313; 0.6561 0.8654 0.3923; 0.6045 0.8821 0.6436; 0.7019 0.8804 0.9004; 0.8691 0.1441 0.1585; 0.8557 0.1252 0.4068; 0.8952 0.1307 0.6478; 0.8497 0.1535 0.8847; 0.8272 0.4014 0.1104; 0.9090 0.3840 0.3697; 0.8361 0.3927 0.6207; 0.9252 0.4131 0.8605; 0.8914 0.6312 0.1588; 0.8530 0.6258 0.4060; 0.9033 0.6258 0.6468; 0.8679 0.6653 0.9039; 0.8369 0.8682 0.1648; 0.9038 0.8742 0.4108; 0.8586 0.8773 0.6734"}}, "notes_on_the_results": {"doubts": ["In LDA, the reversed state of the route by the tetragonal structure distorted past our own limits for counting it as that phase, or changed its variant. It ended 0.31 Å rms from the pure polar phase, with 7 atoms over 0.7 Å from its sites, and 43% of the way to the tetragonal phase."]}, "run_times": ["tighter r²SCAN+rVV10 relaxations of the phases in our DFT code, 6 runs (95 atoms): 66 to 114 s each on 8 vCPUs (AMD EPYC 9755, Intel Xeon, Intel Xeon 6975P-C).", "one route's r²SCAN+rVV10 relaxations and elastic bands in our DFT code, with starts and steps from PET-MAD, 3 runs (95 atoms): 806 to 1,639 s each on 8 vCPUs (AMD EPYC 9755).", "a search for paths with PET-MAD, and its r²SCAN+rVV10 saddles in our DFT code, 2 runs (95 atoms): 1,403 to 1,588 s each on 16 vCPUs (Intel Xeon 6975P-C, Intel Xeon Platinum 8488C).", "r²SCAN+rVV10 single points in our DFT code, with a search for lower electronic states and Bader charges (95 atoms): 1,948 s on 8 vCPUs (AMD EPYC 9755).", "the phases, bands and saddle relaxed again in r²SCAN, in our DFT code, with steps from PET-MAD (95 atoms): 2,372 s on 8 vCPUs (Intel Xeon 6975P-C).", "tighter r²SCAN relaxations of the phases in our DFT code (95 atoms): 417 s on 8 vCPUs (AMD EPYC 9755).", "r²SCAN single points in our DFT code, with a search for lower electronic states (95 atoms): 946 s on 8 vCPUs (AMD EPYC 9755).", "the phases, bands and saddle relaxed again in PBEsol, in our DFT code, with steps from PET-MAD (95 atoms): 1,370 s on 8 vCPUs (AMD EPYC 9755).", "tighter PBEsol relaxations of the phases in our DFT code (95 atoms): 186 s on 8 vCPUs (AMD EPYC 9755).", "PBEsol single points in our DFT code, with a search for lower electronic states (95 atoms): 188 s on 8 vCPUs (AMD EPYC 9755).", "the phases, bands and saddle relaxed again in LDA, in our DFT code, with steps from PET-MAD (95 atoms): 1,255 s on 8 vCPUs (AMD EPYC 9755).", "tighter LDA relaxations of the phases in our DFT code (95 atoms): 231 s on 8 vCPUs (AMD EPYC 9755).", "LDA single points in our DFT code, with a search for lower electronic states (95 atoms): 210 s on 8 vCPUs (AMD EPYC 9755).", "HSE06 single points in our DFT code, with a search for lower electronic states (95 atoms): 72 s on one H100.", "r²SCAN+rVV10 single points in our DFT code, with a search for lower electronic states and Berry phases (95 atoms): 2,404 s on 8 vCPUs (AMD EPYC 9755).", "r²SCAN single points in our DFT code, with a search for lower electronic states and Berry phases (95 atoms): 2,121 s on 8 vCPUs (AMD EPYC 9755).", "PBEsol single points in our DFT code, with a search for lower electronic states and Berry phases (95 atoms): 493 s on 8 vCPUs (AMD EPYC 9755).", "LDA single points in our DFT code, with a search for lower electronic states and Berry phases (95 atoms): 378 s on 8 vCPUs (AMD EPYC 9755)."]}